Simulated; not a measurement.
{"formula": "CsLaP4O12", "space_group": "P2_1", "property": "band gap", "method": {"name": "HSE06, without phonons or spin–orbit coupling, but for the values that name the coupling", "program": "dft"}, "notes": ["Coordinates of k are in the reciprocal axes of the conventional cell."], "structure": {"cell": {"a": 7.262, "b": 9.34, "c": 8.883, "beta": 99.41}, "sites": [["Cs", "2a", 0.173, 0.0025, 0.1777], ["La", "2a", 0.2968, 0.837, 0.6973], ["P", "2a", 0.1479, 0.4621, 0.5441], ["P", "2a", 0.1956, 0.41, 0.2278], ["P", "2a", 0.4158, 0.6111, 0.072], ["P", "2a", 0.4392, 0.2299, 0.6267], ["O", "2a", 0.0038, 0.8674, 0.8161], ["O", "2a", 0.0355, 0.8883, 0.4897], ["O", "2a", 0.1591, 0.5979, 0.6316], ["O", "2a", 0.2281, 0.4917, 0.3893], ["O", "2a", 0.2291, 0.5382, 0.1157], ["O", "2a", 0.2926, 0.3546, 0.6406], ["O", "2a", 0.3445, 0.2999, 0.2312], ["O", "2a", 0.3458, 0.0893, 0.5931], ["O", "2a", 0.3557, 0.6826, 0.924], ["O", "2a", 0.424, 0.783, 0.4676], ["O", "2a", 0.427, 0.0068, 0.9102], ["O", "2a", 0.4559, 0.7346, 0.1984]], "relaxed_in": "r²SCAN", "starting_structure": "a measured one from the Crystallography Open Database"}, "values": {"band_gap_eV": 7.18, "gap_type": "direct", "valence_top_at": "Γ", "conduction_bottom_at": "Γ", "least_direct_gap_eV": 7.18, "band_gap_with_spin_orbit_eV": 7.09}, "ground_state": {"method": "r²SCAN", "program": "dft", "energy_above_hull_meV_per_atom": 0, "band_gap_eV": 6.07, "magnetic_order": "none"}, "notes_on_the_results": {"notes": ["The valence bands are as high at a point near k = (0.2, 0.25, 0.3), to within 0.01 eV.", "The gap with spin–orbit coupling is HSE06's, less the 0.09 eV that the coupling takes from the gap in r²SCAN on this structure."], "on_the_method": {"known_error": "In our tests on 19 crystals other than halides to which it gave over 6 eV, HSE06 missed the measured gap, mostly an edge of absorption, by 0.65 eV on average, and was usually too narrow."}}, "run_times": {"this_property": ["HSE06 single point with band energies (36 atoms, 12 k-points, bands at 9 k-points): 1.7 min on 16 vCPUs (AMD EPYC).", "r²SCAN+SOC single point with band energies (36 atoms, 16 k-points, with a search for the band edges over many further k-points): 4.0 min on 16 vCPUs (AMD EPYC).", "Together these used 90 vCPU-minutes.", "Of these, the runs added for a study of the band edges with spin–orbit coupling (methods run: r²SCAN+SOC) used 63 vCPU-minutes.", "A calculation may also rest on runs that weren't added for it."]}}